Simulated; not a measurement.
{"formula": "Cu2AuSn", "space_group": "Ama2", "property": "Bader charges", "method": {"name": "r²SCAN, with Bader's analysis of the density", "program": "our DFT code", "known_error": "In our tests on over 100 crystals, our DFT code's and VASP's mean charges of an element differed by 0.01 e in the median, and by about 0.3 e at most, in perchlorates, where our DFT code's match a calculation with all the electrons."}, "notes": ["Sites are numbered by element in the order of the structure's list, and are given only where an element's atoms differ by 0.05 e or more.", "A Bader charge is not an oxidation state: in a salt it's usually smaller, and in an alloy it also counts how the atoms share the space.", "Our own script averages the atoms' charges, and gives any maximum of the density on a bond between two like atoms of a non-metal or metalloid to those atoms.", "Electrons between the atoms, as in an electride, count as an atom's unless the density has a maximum there.", "The values leave out spin–orbit coupling."], "values": {"mean_charges_e": {"Cu": 0.07, "Au": -0.63, "Sn": 0.49}, "charges_of_unlike_sites_e": {"Cu1": 0.02, "Cu2": 0.11}, "mean_basin_volumes_Å3": {"Cu": 12.9, "Au": 19.8, "Sn": 18.5}}, "structure": {"cell": {"a": 4.36, "b": 10.33, "c": 5.69}, "sites": [["Cu", "4b", 0.25, 0.0707, 0], ["Cu", "4b", 0.25, 0.3548, 0.2824], ["Au", "4b", 0.25, 0.0926, 0.5235], ["Sn", "4b", 0.25, 0.3327, 0.7503]], "relaxed_in": "r²SCAN", "starting_structure": "a calculated one from the Alexandria database"}, "ground_state": {"method": "r²SCAN", "program": "our DFT code", "energy_above_hull_meV_per_atom": 100, "magnetic_order": "none"}, "run_times": {"this_property": ["Our DFT code, r²SCAN single point with Bader charges (8 atoms, 720 k-points): 80 s on 4 vCPUs (Intel Xeon)."]}}